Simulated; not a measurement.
{"formula": "YCuSnSe3", "space_group": "P2_1/m", "property": "band gap under pressure", "method": {"name": "r²SCAN+rVV10, from cells of slightly less and more volume with the shape and atoms relaxed, at 0 K", "program": "dft", "known_error": "In our tests of r²SCAN on nine mostly stiff crystals without moments, the gap's dE/d ln V was on average 1.0 eV from the measured one and its dE/dP 7 meV per GPa, though a soft crystal's error per GPa can be many times that."}, "notes": ["The slopes leave out spin–orbit coupling, which can change them.", "The remaining notes are on the crystal's structure and ground state.", "r²SCAN+rVV10 puts Cu's and Ag's filled d levels too high, so such a compound's gap is typically 0.6 to 1.1 eV too narrow, and can close."], "caution": "Some of these results are doubtful; see the notes after them.", "values": {"gap_slope_with_pressure_meV_per_GPa": -26.1, "gap_slope_with_log_volume_eV": 1.46, "least_direct_gap_slope_with_log_volume_eV": 0.58, "hydrostatic_bulk_modulus_GPa": 56.0}, "structure": {"cell": {"a": 8.422, "b": 4.005, "c": 8.856, "beta": 103.46}, "sites": [["Y", "2e", 0.1734, 0.25, 0.1699], ["Cu", "2e", 0.5784, 0.25, 0.5777], ["Sn", "2e", 0.6851, 0.25, 0.236], ["Se", "2e", 0.0691, 0.25, 0.8349], ["Se", "2e", 0.275, 0.25, 0.4946], ["Se", "2e", 0.5981, 0.25, 0.8635]], "relaxed_in": "r²SCAN+rVV10", "starting_structure": "a calculated one from the Alexandria database"}, "ground_state": {"method": "r²SCAN+rVV10", "program": "dft", "energy_above_hull_meV_per_atom": 50, "band_gap_eV": 1.17, "band_gap_with_spin_orbit_eV": 1.15, "magnetic_order": "none"}, "notes_on_the_results": {"notes": ["With 2% less and more volume (steps of 0.02 in ln V), and the shape and atoms relaxed, the pressure changes by +1.17 and −1.07 GPa, which is a bulk modulus of 56.0 GPa. Each 1% of volume changes a by 0.40%, b by 0.25% and c by 0.33%, and the angles too.", "The r²SCAN+rVV10 gap changes by −30 meV when squeezed and by +29 meV when stretched, so dE/d ln V is 1.46 eV and dE/dP is −26.1 meV per GPa.", "The least direct gap changes by −10 meV when squeezed and by +13 meV when stretched, so its dE/d ln V is 0.58 eV and its dE/dP is −10.3 meV per GPa.", "Its elastic constants didn't settle whether the structure is mechanically stable, and these results are for it with its symmetry kept.", "A slope of under 1 eV in the volume is within the method's error, so even its sign is unsure."]}, "run_times": {"this_property": ["r²SCAN+rVV10 relaxation in a fixed cell, 9 runs (12 atoms, 144 k-points): from 16 s (3 steps) to 53 s (5 steps) on 16 vCPUs, summing to 5.4 min.", "r²SCAN+rVV10 single point with band energies, 3 runs (12 atoms, 36 k-points): from 9 s to 17 s (both of those: bands at 64 k-points) on 16 vCPUs, summing to 40 s.", "Together these used 97 vCPU-minutes."]}}